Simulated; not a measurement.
{"formula": "Ni3Te2Se4", "space_group": "C2/m", "property": "electric field gradients and quadrupole couplings", "method": {"name": "r²SCAN", "program": "our DFT code", "known_error": "In our tests on 74 crystals, none a known magnet or with a U, 83 quadrupole couplings lay typically 10% from the measured ones, but small ones can be far off, and in four salts with nearly degenerate d orbitals Fe's Mössbauer splittings were mostly 1.6 to 3 times too large."}, "notes": ["The gradients are for atoms at rest. Vzz is the tensor's principal value of largest size. A coupling is the size of eQVzz/h, for the isotope's tabulated quadrupole moment Q (Stone, IAEA, INDC(NDS)-0833, 2021). A site's number counts its element's sites in the structure's order.", "Spin–orbit coupling is left out, which can move the gradients at and beside Te. In our tests it moved some heavy elements' by next to nothing, and Bi's in Bi₂Se₃ by over half.", "The gradients are those of the magnetic state, whose order, uneven filling of the orbitals or slight distortion can give a site a gradient or an asymmetry that the structure's symmetry forbids. Where it makes a site's atoms differ, the largest is given. An NQR line leaves out the hyperfine field of that order, which would split it.", "The remaining notes are on the crystal's structure and ground state.", "Without a U, r²SCAN can turn an insulating sulfide or selenide with moments into a metal, as r²SCAN did GaV₄S₈ in our tests, though most such metals had no gap in HSE06 either.", "r²SCAN can give a metal moments that are too large, or that the real one lacks, and can choose the wrong order."], "caution": "Some of these results are doubtful; see the notes after them.", "structure": {"cell": {"a": 18.99, "b": 3.717, "c": 4.999, "beta": 89.78}, "sites": [["Ni", "2a", 0, 0, 0], ["Ni", "4i", 0.3468, 0, 0.4716], ["Te", "4i", 0.2117, 0, 0.2526], ["Se", "4i", 0.1185, 0, 0.8097], ["Se", "4i", 0.4609, 0, 0.695]], "relaxed_in": "r²SCAN", "starting_structure": "a calculated one from the Open Quantum Materials Database"}, "values": {"sites": {"Ni1": {"Vzz_1e21_V_per_m2": -1.17, "asymmetry": 0.83, "Vzz_axis": "along a", "isotope": "61Ni", "quadrupole_coupling_size_MHz": 4.56, "highest_NQR_line_MHz": 2.53}, "Ni2": {"Vzz_1e21_V_per_m2": -1.5, "asymmetry": 0.74, "Vzz_axis": "at 76° to its shortest bond (to Se)", "isotope": "61Ni", "quadrupole_coupling_size_MHz": 5.87, "highest_NQR_line_MHz": 3.19}, "Te": {"Vzz_1e21_V_per_m2": 38.5, "asymmetry": 0.14}, "Se1": {"Vzz_1e21_V_per_m2": 11.8, "asymmetry": 0.87}, "Se2": {"Vzz_1e21_V_per_m2": 37.7, "asymmetry": 0.32}}}, "ground_state": {"method": "r²SCAN", "program": "our DFT code", "energy_above_hull_meV_per_atom": 24, "magnetic_order": "antiferromagnetic"}, "notes_on_the_results": {"notes": ["By Löwdin's projections, Ni1's d orbitals hold 8.65 electrons, and dxy + dx²−y² − (dxz + dyz)/2 − dz² is −0.01, with z along the axis of Vzz; Ni2's d orbitals hold 8.78 electrons, and dxy + dx²−y² − (dxz + dyz)/2 − dz² is −0.11, with z along the axis of Vzz. These counts move charge from anions to cations, so they compare only between sites with like neighbours, and to about 0.03 electron. A positive imbalance makes Vzz more positive, but uneven p orbitals, which aren't counted, often outweigh it.", "The gradient at Ni1 and Ni2 is less sure than the known error says. In our repeats of gradients over 0.3 × 10²¹ V/m² that passed our other checks, our DFT code's and VASP's sizes differed by over a quarter at 17 of 48 sites of Ni and 12 of 44 of Ir, against 4% of all others.", "At Te, Se1 and Se2, a coarser mesh of k-points may change the gradient by up to a quarter, or by 0.04 × 10²¹ V/m² where it is small.", "Where the asymmetry is near 1, Vzz's sign and axis say little."]}, "run_times": {"this_property": ["Our DFT code, r²SCAN single point with electric field gradients, 2 runs (18 atoms, spin-polarised): 2.1 min (270 k-points) and 5.2 min (648 k-points) on 16 vCPUs (AMD EPYC).", "Our DFT code, r²SCAN single point (18 atoms, 320 k-points, spin-polarised): 3.5 min on 16 vCPUs (AMD EPYC).", "Together these used 2.9 vCPU-hours."]}}